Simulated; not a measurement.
{"formula": "Rb2NaRh3F12", "space_group": "R-3m", "property": "relaxed structure and formation energy", "method": {"name": "r²SCAN", "program": "dft", "known_error": "On oxides and halides in our tests, it missed measured formation enthalpies by 0.07 eV per atom and volumes by 1% on average. Its competing phases and elements may have used any of our builds. Put on one zero, their energies agreed within 0.13 meV per atom in nine of ten, but about one magnetic run in fifty ended in another state."}, "notes": ["A learned potential took the relaxation's first steps, and DFT finished it. No distortion of lower symmetry was looked for, except any that an order of spins or orbitals brings, so the crystal may be unstable against one.", "The hull is built from a list of measured and predicted phases of these elements, in the same method. Most of those were relaxed by a learned potential and then loosely by DFT, which in a few left the potential's cell as it was.", "In our tests the cohesive energies of 22 transition metals missed by 0.4 eV per atom on average, and a compound carries its elements' errors in proportion.", "A label such as F1 counts that element's sites, in the structure's order.", "The formation energy is relative to bcc Rb, bcc Na, fcc Rh and F₂ molecules.", "Our list of phases has no other structure of this formula, so none was compared.", "In our tests on compounds of Rh, Ir, Pd, Pt or Au with oxygen or a halogen, the gap in r²SCAN was typically 30 to 50% narrower than HSE06's, which may itself be too wide."], "values": {"formation_energy_eV_per_atom": -2.251, "energy_above_hull_meV_per_atom": 31, "cohesive_energy_eV_per_atom": 3.89, "band_gap_eV": 1.57, "gap_is_direct": true, "least_direct_gap_eV": 1.57, "density_g_per_cm3": 4.22, "volume_Å3_per_atom": 15.96, "magnetic_order": "none", "dimensions_of_bonding": 3, "is_polar": false, "nearest_neighbours_Å": {"Rh–F": 1.96, "Na–F": 2.25, "Rb–F": 2.9}, "neighbours": {"Rb": "6 F (3 at 2.90 and 3 at 3.28 Å) [9 more F at 3.67 to 3.70 Å]", "Na": "6 F at 2.25 Å [NaF₆ octahedron, angles 83 to 97°]", "Rh": "6 F (2 at 1.96 and 4 at 1.98 Å) [RhF₆ octahedron, angles 80 to 100°]", "F1": "2 Rh at 1.98 Å (135° apart) and 1 Rb at 3.28 Å", "F2": "1 Rh at 1.96 Å, 1 Na at 2.25 Å and 1 Rb at 2.90 Å"}, "shortest_distances_of_other_pairs_Å": {"Rh–Rh": 3.67, "Na–Rh": 3.74}, "lowest_mixture_of_other_formulas": [{"formula": "Rb2NaRhF6", "space_group": "Fm-3m", "share_of_atoms": 0.556, "formation_energy_eV_per_atom": -2.658, "structure_is_from": "the Materials Project"}, {"formula": "RhF3", "space_group": "R-3c", "share_of_atoms": 0.444, "formation_energy_eV_per_atom": -1.811, "structure_is_from": "the Materials Project"}], "energy_above_that_mixture_meV_per_atom": 31}, "structure": {"cell": {"a": 7.334, "c": 18.503}, "sites": [["Rb", "6c", 0, 0, 0.3686], ["Na", "3a", 0, 0, 0], ["Rh", "9d", 0.5, 0, 0.5], ["F", "18h", 0.1383, 0.8617, 0.1816], ["F", "18h", 0.153, 0.847, 0.9389]], "relaxed_in": "r²SCAN", "before_relaxation": {"source": "a calculated one from the Alexandria database", "space_group": "R-3m", "cell": {"a": 7.466, "c": 18.821}, "sites": [["Rb", "6c", 0, 0, 0.3666], ["Na", "3a", 0, 0, 0], ["Rh", "9d", 0.5, 0, 0.5], ["F", "18h", 0.1383, 0.8617, 0.1807], ["F", "18h", 0.1543, 0.8457, 0.939]]}}, "notes_on_the_results": {"notes": ["Through its 6 F, Na shares corners with 6 Rh. Through its 6 F, Rh shares corners with 2 Na and 4 Rh (Rh–F–Rh 135°). That count leaves out Rb.", "No moments survive from a start with parallel spins.", "The band gap is direct, at the zone-boundary point k = (0, 0, 1.5). Here k is in the reciprocal axes of the conventional cell."]}, "run_times": {"relaxation_and_ground_state": ["The learned potential PET-MAD, first guess at the structure, which DFT may not use (18 atoms): 14 s on 4 vCPUs (AMD EPYC).", "r²SCAN single point, 2 runs (18 atoms): 14 s (5×5×5 k-mesh) and 16 s (3×3×3 k-mesh, spin-polarised) on 4 vCPUs (Intel Xeon).", "r²SCAN relaxation (18 atoms, 3×3×3 k-mesh, 5 steps): 15 s on 4 vCPUs (Intel Xeon).", "r²SCAN single point with band energies, 2 runs (18 atoms, 3×3×3 k-mesh): 16 s (bands at 15 k-points) and 28 s (bands at 33 k-points) on 4 vCPUs (Intel Xeon).", "Together these used 6.9 vCPU-minutes."]}}